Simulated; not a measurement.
{"material": "amorphous SiO₂/largely crystalline HfO₂ with an oxide layer of 75% Sm and 25% Ti", "family": "dipole layers between amorphous silica and largely crystalline hafnia", "design": {"dopant": "Ti", "codopant": "Sm", "share": 75}, "added_cations_1e14_per_cm2": {"Sm": 5.44, "Ti": 1.81}, "method": "Learned potentials made this structure. NEP89 quenched the two films, and PET-MAD relaxed them, and then, with every mass set to 25 u, melted the middle of the stack at 5000 K, held it at 3200 K for 4.5 ps, cooled it to 1400 K in 9 ps and then to 100 K, and relaxed it. r²SCAN in our DFT code at 500 eV (PAW, Γ point, dipole correction) then relaxed it for up to 12 steps, towards 0.12 eV/Å. Atoms tagged 0 stayed where the potentials put them, and those tagged 2 moved as one body. The undoped stacks' and crystalline oxides' values were calculated beforehand in our DFT code, with the same PAW files. A threshold shift is the vacuum step of a blank, which is the same stack with a layer of HfO₂, less this stack's. The learned potential is poor for open 4f shells, so it melted Y in place of Sm, and only the DFT relaxation tells the two apart. There Sm is trivalent, with its 4f electrons held in the core, so their levels are left out of the gap.", "check_against_measurements": "This method missed its check: for six elements, differences between mean shifts were 0.32 V off, where 0.25 was allowed and predicting no change gives 0.44. That supports a large change's direction, and not its size. The other quantities are unchecked. No measured shift was compared for Sm. Measured with Ti alone, in other stacks: about +0.25 V for 1 nm of its oxide (Maeng et al., Applied Physics Letters 96, 082905, 2010).", "limits": "There is no silicon channel, gate metal or fixed charge, and the layer was put at the interface by hand. The potentials have no explicit long-range electrostatics. PET-MAD's energies favour large dipoles more than r²SCAN's do, so it probably exaggerates differences between layers. The slab's free faces can set its gap. The melt's height is fixed by an assumed volume for each oxide, which the added thickness mostly repeats.", "note": "This is one small glass. Its step scatters from glass to glass by 0.6 to 1.2 V, depending on the layer, so only the mean of many is a prediction. A state's shares are as our DFT code divides it among the atoms, and another division would give other shares.", "caution": "Some of these results are doubtful; see the notes after them.", "zero_of_the_shifts": "The blank only adds HfO₂ to HfO₂, which should shift nothing, yet its vacuum step lies 0.26 ± 0.05 V from that of the stack with no layer, for an unknown cause. So the zero of these shifts is unsure by about that much, and those from the blank were mostly more negative than the measured ones.", "threshold_shift_of_all_cells_V": {"mean": -0.375, "standard_error": 0.073, "cells": 128, "mean_from_the_stack_with_no_layer": -0.11}, "r2SCAN": {"vacuum_step_hafnia_less_silica_eV": -1.667, "slab_gap_eV": 3.701, "highest_filled_state_shares": {"Si": 0.0, "O": 0.95, "Hf": 0.04, "Ti": 0.0, "Sm": 0.01}, "lowest_empty_state_shares": {"Si": 0.01, "O": 0.2, "Hf": 0.01, "Ti": 0.77, "Sm": 0.01}, "threshold_shift_V": 0.426, "largest_force_left_eV_per_angstrom": 0.111, "dopants": {"Sm": {"effective_coordination_number": 5.61, "oxygen_bond_angstrom": 2.338, "share_of_its_oxygens_on_Si": 0.31, "share_of_its_oxygens_on_Hf": 0.69}, "Ti": {"effective_coordination_number": 4.82, "oxygen_bond_angstrom": 1.911, "share_of_its_oxygens_on_Si": 0.6, "share_of_its_oxygens_on_Hf": 0.3}}, "Si_O_Si_bridges": 41, "oxygens_on_one_Si": 14, "O_O_bonds": 0}, "structure_from_the_learned_potentials": {"cell_angstrom": [10.5, 10.5, 29.0], "elements": "Si Si O O O O Si Si O Si Si Si O O Si O O O O O Si Si Si O Si Si O O Si Si O Si O O O O O Si Si O O O O O O O O O O O Si O Si O O O Si O O O Si O O O O O O O O Si Si O O O O O Hf Hf Hf O O O Hf O O O O O Hf O Hf O Hf O O O O Hf O O Hf O Hf Hf Hf O O Hf Hf O Hf O O O O O Hf O O O O O Hf Hf Hf O Hf O Hf O O O O O O Hf O O O O O Hf O Hf O O O Ti O O O Ti Sm Sm O Sm O O O O Sm Sm O Sm O", "tags": "111011101000100000101010100111110001000011100110010010100101111001100101112111111212122221212121122212221112112222121112212121122211112222221121111111111111111111111", "positions_angstrom": [[0.336, 1.055, 10.68], [8.025, 1.196, 9.062], [2.433, 5.844, 9.463], [2.651, 1.291, 7.083], [3.912, 10.296, 13.01], [10.261, 9.244, 14.027], [4.271, 8.98, 12.162], [8.625, 1.405, 5.974], [5.316, 5.39, 13.175], [2.862, 2.906, 7.014], [1.826, 6.92, 8.366], [10.411, 3.842, 5.924], [3.3, 8.977, 10.868], [6.499, 3.457, 7.247], [7.624, 4.631, 7.291], [4.256, 3.054, 6.092], [7.015, 5.874, 6.467], [8.949, 10.359, 5.551], [3.713, 7.763, 13.1], [7.37, 8.236, 5.425], [9.494, 10.243, 13.013], [3.783, 0.12, 7.121], [3.516, 4.596, 9.678], [3.461, 9.398, 6.09], [7.384, 8.404, 11.615], [7.291, 8.768, 8.632], [8.755, 1.414, 7.617], [0.756, 2.458, 15.634], [2.207, 1.813, 16.086], [6.781, 4.089, 9.89], [8.404, 9.581, 12.002], [6.531, 4.308, 13.012], [2.096, 7.242, 5.22], [6.136, 8.044, 7.742], [7.091, 1.838, 5.488], [2.926, 5.604, 14.557], [9.135, 4.276, 6.837], [0.604, 6.722, 5.708], [6.324, 7.329, 6.278], [3.176, 3.6, 8.472], [4.756, 5.843, 16.245], [0.224, 0.306, 12.113], [7.125, 2.465, 9.616], [7.843, 4.937, 8.855], [9.776, 2.42, 5.342], [7.534, 8.024, 10.045], [1.532, 8.358, 9.05], [1.421, 3.504, 6.507], [3.222, 7.095, 7.543], [2.572, 2.596, 13.198], [3.409, 7.758, 6.065], [8.639, 8.682, 7.672], [7.638, 6.712, 14.114], [4.869, 7.239, 5.556], [5.839, 8.833, 11.829], [10.0, 7.893, 5.443], [8.78, 8.806, 6.024], [1.514, 0.292, 9.853], [7.026, 10.352, 8.88], [7.096, 4.339, 11.47], [1.836, 3.381, 11.989], [7.661, 5.032, 14.065], [3.046, 4.008, 11.101], [5.224, 0.85, 6.896], [3.758, 9.966, 8.582], [0.849, 2.563, 10.976], [5.193, 4.614, 9.691], [0.204, 5.249, 5.087], [0.657, 6.54, 7.325], [2.524, 9.547, 9.584], [5.748, 2.313, 6.375], [9.347, 1.02, 10.018], [9.387, 7.92, 17.922], [5.377, 3.77, 18.556], [7.866, 2.466, 23.908], [3.885, 8.197, 15.661], [7.236, 3.007, 18.504], [5.236, 0.462, 19.501], [7.553, 7.752, 19.454], [1.118, 8.079, 15.866], [1.415, 2.699, 20.294], [2.616, 5.971, 23.901], [0.089, 7.804, 19.588], [10.308, 2.469, 23.85], [1.75, 7.7, 18.471], [7.868, 5.965, 23.902], [2.61, 9.47, 23.905], [10.262, 7.722, 21.894], [9.013, 7.718, 23.48], [8.986, 9.175, 20.086], [6.426, 9.466, 22.38], [6.367, 7.712, 17.811], [9.014, 0.715, 23.482], [9.734, 0.219, 16.41], [7.539, 4.213, 22.091], [3.729, 1.852, 19.505], [6.505, 9.483, 20.254], [3.76, 0.718, 23.48], [5.012, 0.716, 21.896], [7.541, 0.714, 22.094], [1.972, 0.788, 19.629], [5.013, 7.716, 21.893], [3.76, 7.719, 23.477], [3.762, 4.218, 23.482], [8.577, 0.626, 20.046], [6.284, 7.405, 14.696], [1.822, 1.407, 17.636], [1.176, 5.971, 22.374], [5.65, 5.72, 17.982], [6.357, 6.275, 20.101], [6.426, 5.965, 22.379], [7.54, 7.718, 22.092], [5.012, 4.217, 21.897], [10.264, 0.718, 21.894], [7.714, 9.329, 15.89], [10.309, 5.97, 23.847], [9.703, 8.649, 16.05], [10.358, 0.846, 19.116], [5.878, 0.443, 15.276], [2.29, 7.722, 22.086], [2.291, 0.721, 22.089], [1.205, 9.404, 20.34], [6.425, 2.464, 22.38], [7.835, 0.82, 15.565], [1.174, 9.471, 22.375], [6.462, 2.061, 20.26], [5.68, 9.052, 16.233], [10.304, 9.471, 23.85], [1.177, 2.47, 22.377], [2.615, 2.47, 23.906], [7.595, 0.944, 18.31], [9.096, 6.254, 19.818], [1.146, 5.911, 20.287], [8.799, 2.928, 19.789], [5.051, 9.466, 23.848], [9.013, 4.215, 23.478], [5.057, 2.466, 23.854], [5.059, 5.97, 23.853], [7.862, 9.467, 23.913], [2.291, 4.22, 22.091], [3.211, 3.03, 15.724], [10.096, 4.522, 19.808], [10.263, 4.216, 21.892], [10.224, 1.897, 17.399], [8.377, 2.634, 16.554], [10.386, 3.959, 17.926], [8.674, 0.886, 13.817], [1.792, 4.164, 14.606], [3.769, 5.902, 18.861], [0.985, 4.414, 12.938], [2.72, 0.513, 15.322], [4.525, 6.513, 14.376], [3.591, 3.913, 19.961], [4.399, 1.669, 14.063], [3.574, 9.892, 19.864], [3.318, 7.798, 19.975], [7.561, 4.907, 17.688], [5.143, 10.199, 17.716], [7.809, 7.164, 12.571], [8.856, 6.911, 15.173], [2.212, 9.169, 14.35], [2.45, 6.568, 16.699], [6.137, 2.872, 13.552], [9.142, 4.818, 16.124], [0.792, 5.148, 15.77]]}, "structure_after_r2SCAN": {"cell_angstrom": [10.5, 10.5, 29.0], "elements": "Si Si O O O O Si Si O Si Si Si O O Si O O O O O Si Si Si O Si Si O O Si Si O Si O O O O O Si Si O O O O O O O O O O O Si O Si O O O Si O O O Si O O O O O O O O Si Si O O O O O Hf Hf Hf O O O Hf O O O O O Hf O Hf O Hf O O O O Hf O O Hf O Hf Hf Hf O O Hf Hf O Hf O O O O O Hf O O O O O Hf Hf Hf O Hf O Hf O O O O O O Hf O O O O O Hf O Hf O O O Ti O O O Ti Sm Sm O Sm O O O O Sm Sm O Sm O", "tags": "111011101000100000101010100111110001000011100110010010100101111001100101112111111212122221212121122212221112112222121112212121122211112222221121111111111111111111111", "positions_angstrom": [[0.303, 1.007, 10.695], [8.025, 1.183, 9.056], [2.431, 5.847, 9.463], [2.651, 1.291, 7.083], [3.875, 10.194, 12.959], [10.081, 9.162, 14.006], [4.247, 8.881, 12.116], [8.625, 1.405, 5.974], [5.239, 5.248, 13.089], [2.862, 2.906, 7.014], [1.826, 6.92, 8.366], [10.411, 3.842, 5.924], [3.294, 8.887, 10.815], [6.499, 3.457, 7.247], [7.624, 4.631, 7.291], [4.256, 3.054, 6.092], [7.015, 5.874, 6.467], [8.949, 10.359, 5.551], [3.683, 7.639, 13.007], [7.37, 8.236, 5.425], [9.386, 10.223, 13.008], [3.783, 0.12, 7.121], [3.507, 4.593, 9.681], [3.461, 9.398, 6.09], [7.364, 8.368, 11.58], [7.291, 8.768, 8.632], [8.755, 1.414, 7.617], [0.564, 2.328, 15.607], [2.019, 1.694, 16.047], [6.776, 4.074, 9.866], [8.333, 9.589, 11.948], [6.495, 4.221, 12.955], [2.096, 7.242, 5.22], [6.136, 8.044, 7.742], [7.091, 1.838, 5.488], [2.828, 5.471, 14.439], [9.135, 4.276, 6.837], [0.604, 6.722, 5.708], [6.324, 7.329, 6.278], [3.176, 3.6, 8.472], [4.735, 5.651, 16.104], [0.155, 0.302, 12.157], [7.124, 2.453, 9.591], [7.843, 4.937, 8.855], [9.776, 2.42, 5.342], [7.54, 7.99, 10.018], [1.513, 8.368, 9.009], [1.421, 3.504, 6.507], [3.222, 7.095, 7.543], [2.429, 2.556, 13.153], [3.409, 7.758, 6.065], [8.639, 8.682, 7.672], [7.565, 6.651, 14.049], [4.869, 7.239, 5.556], [5.814, 8.756, 11.786], [10.0, 7.893, 5.443], [8.78, 8.806, 6.024], [1.513, 0.248, 9.915], [7.026, 10.352, 8.88], [7.104, 4.292, 11.44], [1.75, 3.365, 11.924], [7.591, 4.976, 13.995], [2.999, 3.982, 11.084], [5.224, 0.85, 6.896], [3.758, 9.966, 8.582], [0.793, 2.533, 10.909], [5.184, 4.601, 9.697], [0.204, 5.249, 5.087], [0.657, 6.54, 7.325], [2.52, 9.526, 9.57], [5.748, 2.313, 6.375], [9.334, 0.959, 10.007], [9.208, 7.747, 17.893], [5.194, 3.583, 18.483], [7.64, 2.288, 23.898], [3.785, 8.026, 15.572], [7.045, 2.827, 18.475], [5.025, 0.3, 19.472], [7.33, 7.572, 19.447], [0.976, 8.018, 15.86], [1.168, 2.518, 20.285], [2.39, 5.792, 23.892], [-0.117, 7.64, 19.565], [10.082, 2.29, 23.841], [1.521, 7.543, 18.459], [7.642, 5.786, 23.893], [2.384, 9.291, 23.895], [10.036, 7.543, 21.884], [8.787, 7.54, 23.47], [8.757, 9.004, 20.057], [6.2, 9.287, 22.37], [6.192, 7.529, 17.774], [8.788, 0.537, 23.473], [9.57, 0.095, 16.414], [7.313, 4.034, 22.081], [3.517, 1.685, 19.473], [6.245, 9.281, 20.242], [3.534, 0.539, 23.471], [4.786, 0.538, 21.886], [7.315, 0.535, 22.085], [1.762, 0.618, 19.606], [4.787, 7.537, 21.884], [3.534, 7.54, 23.468], [3.536, 4.04, 23.472], [8.387, 0.457, 20.027], [6.186, 7.308, 14.595], [1.646, 1.273, 17.603], [0.951, 5.792, 22.365], [5.5, 5.527, 17.888], [6.111, 6.108, 20.079], [6.2, 5.786, 22.37], [7.314, 7.539, 22.083], [4.786, 4.038, 21.888], [10.038, 0.539, 21.885], [7.566, 9.193, 15.873], [10.083, 5.792, 23.838], [9.565, 8.545, 16.054], [10.167, 0.662, 19.083], [5.738, 0.324, 15.322], [2.064, 7.543, 22.076], [2.065, 0.542, 22.079], [0.985, 9.236, 20.336], [6.199, 2.285, 22.371], [7.691, 0.685, 15.574], [0.948, 9.292, 22.365], [6.283, 1.879, 20.241], [5.541, 8.906, 16.202], [10.078, 9.292, 23.84], [0.951, 2.291, 22.367], [2.389, 2.291, 23.896], [7.395, 0.754, 18.291], [8.899, 6.085, 19.819], [0.98, 5.707, 20.274], [8.626, 2.743, 19.744], [4.825, 9.287, 23.838], [8.787, 4.036, 23.468], [4.831, 2.287, 23.844], [4.833, 5.791, 23.844], [7.636, 9.288, 23.903], [2.065, 4.041, 22.081], [3.024, 2.925, 15.716], [9.898, 4.353, 19.794], [10.037, 4.037, 21.882], [10.066, 1.772, 17.402], [8.202, 2.477, 16.573], [10.269, 3.824, 17.924], [8.549, 0.831, 13.835], [1.679, 4.061, 14.513], [3.593, 5.748, 18.668], [0.869, 4.384, 12.853], [2.56, 0.409, 15.274], [4.444, 6.379, 14.289], [3.316, 3.792, 19.902], [4.326, 1.609, 14.035], [3.351, 9.764, 19.847], [3.185, 7.619, 19.95], [7.423, 4.735, 17.728], [4.935, 9.98, 17.712], [7.812, 7.137, 12.531], [8.751, 6.836, 15.138], [2.037, 9.052, 14.208], [2.33, 6.411, 16.649], [6.158, 2.775, 13.502], [9.01, 4.687, 16.066], [0.694, 5.024, 15.706]]}, "notes_on_the_results": {"known_limit": "Where our DFT code holds a lanthanide's 4f shell in the core, it uses pslibrary's PAW files with an added f projector. That projector was set by agreement with VASP, so a repeat in VASP isn't wholly independent. "}, "run_times": ["melt and quench of 2 cells with the learned potential PET-MAD, 64 runs (165 atoms): 2,816 to 5,030 s each on 4 vCPUs (AMD EPYC, Intel Xeon).", "r²SCAN relaxation in our DFT code, 128 runs (165 atoms): 167 to 1,316 s each on 16 vCPUs (AMD EPYC, Intel Xeon).", "HSE06 single point in our DFT code, 4 runs (165 atoms): 504 to 948 s each on 16 vCPUs (AMD EPYC, Intel Xeon)."]}